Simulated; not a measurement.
{"formula": "La2Ir3PdAl4", "space_group": "P-4m2", "property": "Mössbauer parameters", "of": {"nucleus": "193Ir"}, "method": {"name": "r²SCAN", "program": "dft", "known_error": "These runs use's own PAW data, which differ from the ground state's."}, "notes": ["Spin–orbit coupling is left out, which can move the gradients at and beside Ir. In our tests it moved some heavy elements' by next to nothing, and Bi's in Bi₂Se₃ by over half."], "structure": {"cell": {"a": 4.269, "c": 10.433}, "sites": [["La", "2g", 0, 0.5, 0.249], ["Ir", "1a", 0, 0, 0], ["Ir", "2g", 0, 0.5, 0.6337], ["Pd", "1b", 0.5, 0.5, 0], ["Al", "1c", 0.5, 0.5, 0.5], ["Al", "1d", 0, 0, 0.5], ["Al", "2g", 0, 0.5, 0.8778]], "relaxed_in": "r²SCAN", "starting_structure": "a calculated one from the Alexandria database"}, "values": {"sites": {"Ir1": {"isomer_shift_mm_per_s": 0.68, "quadrupole_splitting_mm_per_s": 2.28, "Vzz_1e21_V_per_m2": 14.8, "asymmetry": 0, "Vzz_axis": "along c"}, "Ir2": {"isomer_shift_mm_per_s": 1.63, "quadrupole_splitting_mm_per_s": -2.29, "Vzz_1e21_V_per_m2": -14.9, "asymmetry": 0.03, "Vzz_axis": "along c (towards a neighbouring Al)"}}, "mean_isomer_shift_mm_per_s": 1.31}, "ground_state": {"method": "r²SCAN", "program": "dft", "energy_above_hull_meV_per_atom": 9, "magnetic_order": "none"}, "notes_on_the_results": {"notes": ["The parameters are for atoms at rest. Velocities are for the γ ray of 73 keV. The splitting has the sign of eQVzz, for the ground level's tabulated quadrupole moment Q of +751 mb (Stone, IAEA, INDC(NDS)-0833, 2021). A site's number counts its element's sites in the structure's order.", "By Löwdin's projections in the DFT code, Ir1's d orbitals hold 8.19 electrons, and dxy + dx²−y² − (dxz + dyz)/2 − dz² is −0.10, with z along the axis of Vzz; Ir2's d orbitals hold 8.24 electrons, and dxy + dx²−y² − (dxz + dyz)/2 − dz² is +0.02, with z along the axis of Vzz. These counts move charge from anions to cations, so they compare only between sites with like neighbours, and to about 0.03 electron. A positive imbalance makes Vzz more positive, but uneven p orbitals, which aren't counted, often outweigh it.", "The isomer shift is against Ir metal, from the density at the nucleus by a straight line that is fitted to the measured shifts of 7 sites. So few sites make the known error itself unsure, and five of them are complex ions, which we calculated in salts of our own choice."]}, "run_times": {"this_property": ["r²SCAN single point with electric field gradients (10 atoms, 2,048 k-points): 58 s on 4 vCPUs (Intel Xeon).", "r²SCAN single point with electric field gradients on a coarser k-mesh as a check (10 atoms, 968 k-points): 60 s on 4 vCPUs (Intel Xeon).", "r²SCAN single point (10 atoms, 486 k-points): 29 s on 4 vCPUs (AMD EPYC).", "Together these used 9.8 vCPU-minutes."]}}